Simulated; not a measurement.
{"formula": "BaAl(BO3)F2", "space_group": "P-62c", "property": "vacancy", "of": {"defect": "B vacancy", "charge": 0}, "method": {"name": "r²SCAN supercell, relaxed in a fixed cell", "program": "dft", "known_error": "In 25 pure metals the vacancy's energy was 0.3 eV from the measured one on average and up to 1.1 eV off, and five vacancies other than O's in compounds with a gap were 0.2 to 1.1 eV too low; no alloy or metallic compound was checked, and of magnetic compounds only two oxides, whose O vacancies were 0.3 and 0.9 eV too high."}, "notes": ["It is in a supercell of 112 atoms that repeats every 10.6 Å.", "In the compound the chemical potential of B is at most its element's, and wherever it is lower, the vacancy costs less by as much.", "Only the neutral defect was calculated, though in a crystal with a gap a charged one may cost less.", "The remaining notes are on the crystal's structure and ground state.", "The gap in r²SCAN is typically 20 to 30% too narrow, by our tests."], "caution": "Some of these results are doubtful; see the notes after them.", "values": {"formation_energy_with_its_atom_put_in_its_element_eV": 10.28, "the_same_with_no_atom_moved_eV": 11.87, "element_as": "α-rhombohedral B (space group R-3m)", "change_of_net_moment_muB": 1.0}, "structure": {"cell": {"a": 4.887, "c": 9.373}, "sites": [["Ba", "2a", 0, 0, 0], ["Al", "2c", "1/3", "2/3", 0.25], ["B", "2d", "2/3", "1/3", 0.25], ["O", "6h", 0.3829, 0.0555, 0.25], ["F", "4f", "1/3", "2/3", 0.0538]], "relaxed_in": "r²SCAN", "starting_structure": "a measured one from the Crystallography Open Database"}, "ground_state": {"method": "r²SCAN", "program": "dft", "energy_above_hull_meV_per_atom": 0, "magnetic_order": "none"}, "notes_on_the_results": {"notes": ["Relaxing moves the nearest atoms: 3 O by between 0.30 Å inwards and 0.34 Å outwards. The distances that shorten by 0.4 Å or more, to under 3.6 Å, are 1 Al–O from 3.11 to 1.74 Å, 2 Al–Ba from 3.67 to 3.19 Å, 1 O–O from 2.38 to 1.32 Å, 1 Al–O from 3.11 to 2.11 Å, 1 Al–B from 2.82 to 2.40 Å, 1 Al–O from 3.11 to 2.50 Å and 15 more, which may include new bonds. Further out, 1 Al and 1 O move by 0.7 to 1.2 Å.", "The crystal's gap in r²SCAN is 7.20 eV, and the vacancy leaves 6.0 electrons in it, about 0.6 eV above the valence band (from 0.4 to 0.8 eV in this cell), and 1.0 empty states in it, about 1.8 eV above the valence band, and 1.0 empty states in it, about 6.8 eV above the valence band. Further empty levels lie down to about 0.1 eV under the conduction band, and further filled levels lie up to about 0.3 eV above the valence band.", "Many real oxides, nitrides and halides trap a hole on one or two anions beside a cation's vacancy, and a functional without exact exchange tends to spread it. So such a vacancy's empty levels may lie much deeper in the gap, and nothing here shows that it is a shallow acceptor.", "A learned potential (PET-OMat) gave DFT its first guess. It also pushed the atoms around this vacancy to look for other minima, and the lowest that it reached in that way led DFT to the same energy as another starting structure. From the undistorted crystal, DFT reached the same energy. Two further starting structures for DFT had a new bond between two of the vacancy's anions, or one anion moved into the empty site. Those gave no clearly lower form. Also relaxed: the same site from a starting structure with bonded anions, 0.53 eV higher (its largest move is O's 1.26 Å, its shortest new contact is O–O at 1.34 Å and its highest filled level lies about 2.1 eV above the valence band).", "The remaining notes are on the crystal's structure and ground state.", "The crystal's relaxation began in space group P-6 with 16 atoms in the primitive cell, and ended within 0.03 Å of the higher symmetry of space group P-62c."]}, "run_times": {"this_property": ["The learned potential PET-OMat, relaxations of a supercell with a vacancy (111 atoms, 1 defect position): 3.2 min on 16 vCPUs (AMD EPYC).", "r²SCAN relaxation in a fixed cell, 11 runs (8 k-points): from 53 s (112 atoms, 7 steps) to 5.3 min (111 atoms, spin-polarised, 18 steps) on 16 vCPUs (AMD EPYC), summing to 32 min.", "r²SCAN single point, 13 runs (111 atoms, spin-polarised): from 66 s (8 k-points) to 2.6 min (12 k-points) on 16 vCPUs, summing to 20 min.", "r²SCAN single point, 2 runs (16 atoms): 16 s (56 k-points) and 21 s (84 k-points) on 4 vCPUs (AMD EPYC).", "Together these used 15 vCPU-hours.", "Its runs, timed or not, include those on the perfect crystal, but not any shared ones behind its element's energy."]}}